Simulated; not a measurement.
{"formula": "Ba3Mn2ScO9", "space_group": "P-3m1", "property": "magnetic ground state among collinear orders", "method": {"name": "r²SCAN+U (U = 1.7 eV on Mn)", "program": "dft", "known_error": "On oxides and halides with a U in our tests, it told rightly whether a magnet has a net moment or is an antiferromagnet in 158 of 184, missed measured ordered moments by 0.3 μB on average, and gave an order to 10 of 11 that really have none. Its competing phases and elements may have used any of our builds. Put on one zero, their energies agreed within 0.13 meV per atom in nine of ten, but about one magnetic run in fifty ended in another state."}, "notes": ["The moments are spins alone, and a site's is that within a sphere whose radius is about 0.4 of its atom's shortest bond.", "A label such as O1 counts that element's sites, in the structure's order."], "caution": "Some of these results are doubtful; see the notes after them.", "structure": {"cell": {"a": 5.645, "c": 6.934}, "sites": [["Ba", "1a", 0, 0, 0], ["Ba", "2d", "1/3", "2/3", 0.3287], ["Mn", "2d", "1/3", "2/3", 0.8301], ["Sc", "1b", 0, 0, 0.5], ["O", "3e", 0.5, 0, 0], ["O", "6i", 0.1752, 0.8248, 0.6777]], "relaxed_in": "r²SCAN+U (U = 1.7 eV on Mn)", "starting_structure": "a calculated one from the Alexandria database"}, "values": {"magnetic_order": "ferromagnetic", "kind_of_order_is_decided_in_this_method": false, "net_moment_μB_per_formula_unit": 7.0, "magnetisation_T": 0.43, "site_moments_μB": {"Mn": 2.54, "O1": 0.22, "O2": 0.07}, "spin_polarisation_at_fermi_level_percent": -100, "whole_band_gap_of_the_insulating_spin_eV": 1.73, "list_of_orders": [{"order": "parallel spins", "energy_meV_per_magnetic_atom": 0}, {"order": "spins opposed in none of the Mn–Mn pairs at 4.02 Å, all at 5.62 Å and none at 5.64 Å", "energy_meV_per_magnetic_atom": 4.3}, {"order": "spins opposed in all of the Mn–Mn pairs at 4.02 Å, all at 5.62 Å and none at 5.64 Å", "energy_meV_per_magnetic_atom": 11.2}, {"order": "spins opposed in 1/3 of the Mn–Mn pairs at 4.02 Å, 2/3 at 5.62 Å and 2/3 at 5.64 Å", "energy_meV_per_magnetic_atom": 12.5}]}, "ground_state": {"method": "r²SCAN+U", "program": "dft", "energy_above_hull_meV_per_atom": 63}, "notes_on_the_results": {"notes": ["By their coarse meshes of k-points, the list's energies can be several meV off.", "The polarisation is averaged over about 0.1 eV, and is negative since it favours the minority spin.", "Another structure of this formula, one built by analogy with a form of Ba₃ErMn₂O₉, in space group P6_3/mmc, lies 58 meV per atom below the crystal.", "The magnetic order is undecided, since the lowest states are too close to rank with confidence. One of them has opposed spins and no net moment, and the values are for another. The pairs that O bridges at over 140° are Mn–O–Mn at 4.02 Å (180°).", "No state is clearly lower than this one, of those found from 19 collinear starts. The list's distances and energies, per Mn, are from rougher runs with fewer k-points, on the structure relaxed from parallel spins. With the full k-points, and relaxed only where that promised a gain, the best other state lies 0.3 meV per Mn lower. That is so slight that parallel spins are shown by convention. The list leaves out further states, from +13.3 up.", "The electrons with a U may settle in several states, and this is the lowest that a search found in this cell.", "The ground state's Fermi level lies about 0.3 eV below a gap of about 1.2 eV, with 1 hole between them for every 15 atoms. It is a half-metal, with its gap in the majority spin.", "The crystal comes out as a metal with its U, which suits insulators: a U favours moments, and an order of charges or orbitals that would open a gap can be missed."]}}